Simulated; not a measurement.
{"formula": "PbFeO(BO3)", "space_group": "Pnma", "property": "the thermal expansion, the Grüneisen parameter, and the volume and bulk modulus when warm", "method": {"name": "quasi-harmonic phonons, starting from the crystal as relaxed in r²SCAN+U (U = 2.5 eV on Fe)", "program": "The DFT code; the learned potential PET-OMat; the learned potential PET-MAD", "settings": {"functional": "r2SCAN+U", "axes": false}, "run_in": "r²SCAN+U", "by_quantity": ["bulk modulus: r²SCAN+U, Reuss's bound at 300 K", "Grüneisen parameter: r²SCAN+U, quasi-harmonic to first order, at 300 K", "heat capacity: r²SCAN+U, quasi-harmonic to first order, at constant pressure, with the electrons' part, if any, at 300 K", "linear thermal expansion: r²SCAN+U, quasi-harmonic to first order, at 300 K; a mean over directions", "mean linear thermal expansion: r²SCAN+U, quasi-harmonic to first order; a mean over directions"], "in_general": "Phonons at a few wavevectors are calculated with the crystal pulled and pushed, after relaxing it in the chosen functional. Grüneisen's relation gives the expansion, at the volume of 0 K. Further anharmonicity and magnetic disorder are left out. For 50 simple crystals at 300 K, PBEsol and r²SCAN were typically 5–10% off measurement, and one time in ten a quarter off (Adachi, 2009; Corruccini and Gniewek, 1961; others). The DFT code gives the forces and stresses. Our own scripts take the compliance and the phonons by finite differences, and sum over the modes. Learned potentials, on structures that they relaxed, usually guide the choice of wavevectors and swelling.", "caveats": ["This first-order formula was chosen here over the full quasi-harmonic one because it matched measured expansions better, and this crystal may have been among those compared."]}, "caution": "Some of these results are doubtful; see the notes after them.", "structure": {"cell": {"a": 7.125, "b": 6.01, "c": 8.301}, "sites": [["Pb", "4c", 0.0704, 0.25, 0.3584], ["Fe", "4a", 0, 0, 0], ["B", "4c", 0.2801, 0.25, 0.7677], ["O", "4c", 0.1802, 0.25, 0.9098], ["O", "4c", 0.3981, 0.25, 0.382], ["O", "8d", 0.168, 0.5513, 0.1969]], "relaxed_in": "r²SCAN+U (U = 2.5 eV on Fe)", "starting_structure": "a measured one from the Crystallography Open Database"}, "values": {"mean_linear_thermal_expansion_at_300_K_by_r²SCAN+U_in_10⁻⁶/K": 5.3, "mean_linear_thermal_expansion_from_300_to_1000_K_by_r²SCAN+U_in_10⁻⁶/K": 6.5, "mean_Grüneisen_parameter_at_300_K_by_r²SCAN+U": 0.41, "thermal_pressure_coefficient_at_300_K_by_r²SCAN+U_in_MPa/K": 0.92, "Reuss_bulk_modulus_at_300_K_by_r²SCAN+U_in_GPa": "56.5 (and 60.0 at 0 K without vibrations)", "heat_capacity_at_constant_pressure_at_300_K_by_r²SCAN+U_in_J/(K·mol_of_atoms)": 17.5, "volume_at_300_K_with_vibrations_by_r²SCAN+U_in_Å³_per_atom": "12.81 (and 12.70 without them)", "mean_linear_thermal_expansion_at_300_K_in_the_full_quasi-harmonic_approximation_by_r²SCAN+U_in_10⁻⁶/K": 5.5, "share_of_the_positive_part_of_the_expansion_at_300_K_that_modes_with_a_negative_Grüneisen_parameter_cancel_by_r²SCAN+U_in_%": 10}, "notes_on_the_results": {"notes": ["Thermal expansion, quasi-harmonic to first order, in the DFT code with r²SCAN+U. The phonons are frozen waves at 6 special wavevectors, in supercells of up to 112 atoms, with the crystal pulled and pushed by up to 0.8%. As a check, a set that samples the zone more coarsely (2 special wavevectors, in supercells of up to 56 atoms) gives a mean coefficient of 5.0 × 10⁻⁶/K and a mean Grüneisen parameter of 0.38. Both sets were chosen from the lattice alone, since none of the learned potentials could guide the choice.", "At 300 K the mean linear coefficient is 5.3 × 10⁻⁶/K. The mean coefficient is 2.3 at 100 K, 4.3 at 200 K, 5.9 at 400 K, 6.3 at 500 K, 6.7 at 700 K, 6.9 at 1000 K and 7.0 at 1300 K, and averages 6.5 from 300 to 1000 K. The modes and the stiffness are kept as at 0 K, so a real crystal's coefficient usually rises further when hot.", "At 300 K the coefficient is the mean Grüneisen parameter, 0.41, times the heat capacity, 2.27 J/(K cm³), over three times the bulk modulus, 57.6 GPa by Reuss's bound, all at the volume that zero-point motion gives at 0 K. The first two multiply to the thermal pressure coefficient, by which the pressure rises at fixed volume: 0.92 MPa/K. The full quasi-harmonic approximation, which lets the crystal soften as it swells and here, as a simplification, takes each frequency as a straight line in the strain, gives 5.5 × 10⁻⁶/K, and in insulators tends to overshoot.", "The lowest third of the modes, at 128 cm⁻¹ on average and with 41% of their kinetic energy on Pb, have a Grüneisen parameter of 0.34, and add 2.1 × 10⁻⁶/K to the mean coefficient. For the middle third (347 cm⁻¹, 77% on O) those are 0.54 and 2.7, and for the highest (846 cm⁻¹, 63% on O) 0.27 and 0.6. In the coarser set of wavevectors the parameters differ from these by up to 0.05, and the frequencies by up to 1%. Modes with a negative Grüneisen parameter cancel 10% of what the rest adds. In the coarser set that share is 18%.", "Zero-point motion changes the static crystal's volume by +0.60%, and warming to 300 K by a further +0.28%, which makes 12.81 Å³ per atom. That takes the bulk modulus from the static crystal's 60.0 GPa to 56.5. The heat capacity at 300 K is 17.5 J/(K·mol of atoms) at constant volume, and 17.5 at constant pressure.", "The calculated modes' frequencies follow, in cm⁻¹ at the volume of 0 K, with each one's Grüneisen parameter under an even pressure in brackets. At q = (0, 0, 1/2), which stands for 12.5% of the zone: 2 × 47 (0.06), 2 × 51 (0.22), 2 × 62 (−0.48), 2 × 65 (1.72), 2 × 87 (0.64), 2 × 96 (2.45), 2 × 103 (1.08), 2 × 126 (−0.25), 2 × 145 (−0.67), 2 × 169 (−0.43), 2 × 177 (0.39), 2 × 194 (0.05), 2 × 196 (0.89), 2 × 218 (0.22), 2 × 252 (0.43), 2 × 265 (0.48), 2 × 277 (0.16), 2 × 286 (−0.21), 2 × 287 (0.53), 2 × 312 (0.74), 2 × 330 (0.33), 2 × 331 (0.94), 2 × 355 (0.77), 2 × 364 (0.73), 2 × 383 (1.05), 2 × 447 (0.36), 2 × 502 (0.66), 2 × 503 (0.51), 2 × 528 (0.46), 2 × 548 (0.63), 2 × 621 (0.05), 2 × 626 (0.34), 2 × 629 (0.11), 2 × 651 (0.38), 2 × 702 (−0.02), 2 × 727 (0.15), 2 × 937 (0.22), 2 × 941 (0.25), 2 × 1203 (0.45), 2 × 1217 (0.45), 2 × 1220 (0.15), 2 × 1287 (0.14). At q = (1/2, 0, 1/2), which stands for 12.5% of the zone: 2 × 34 (2.00), 2 × 53 (0.80), 2 × 63 (−0.73), 2 × 70 (1.20), 2 × 74 (0.17), 2 × 96 (2.44), 2 × 108 (1.10), 2 × 124 (0.70), 2 × 144 (−0.84), 2 × 173 (0.09), 2 × 177 (0.88), 2 × 192 (−0.47), 2 × 198 (0.40), 2 × 221 (0.34), 2 × 256 (0.33), 2 × 273 (0.07), 2 × 277 (0.65), 2 × 280 (0.44), 2 × 288 (−0.23), 2 × 302 (1.00), 2 × 340 (1.14), 2 × 341 (0.51), 2 × 347 (0.72), 2 × 351 (0.84), 2 × 395 (0.62), 2 × 420 (0.65), 2 × 502 (0.60), 2 × 508 (0.58), 2 × 519 (0.37), 2 × 551 (0.46), 2 × 625 (0.09), 2 × 628 (0.11), 2 × 636 (0.36), 2 × 644 (0.37), 2 × 711 (0.10), 2 × 719 (0.08), 2 × 939 (0.23), 2 × 940 (0.23), 2 × 1203 (0.45), 2 × 1218 (0.45), 2 × 1224 (0.11), 2 × 1275 (0.10). At q = (0, 1/4, 1/2), which stands for 25.0% of the zone: 2 × 46 (0.46), 2 × 50 (−0.53), 2 × 61 (−0.17), 2 × 79 (0.48), 2 × 85 (0.60), 2 × 97 (1.19), 2 × 116 (0.76), 2 × 128 (−0.46), 2 × 146 (0.05), 2 × 173 (0.40), 2 × 183 (0.16), 2 × 190 (−0.38), 2 × 213 (0.78), 2 × 223 (0.32), 2 × 242 (0.48), 2 × 264 (0.73), 2 × 271 (0.32), 2 × 287 (0.45), 2 × 293 (0.28), 2 × 303 (0.07), 2 × 326 (1.01), 2 × 336 (0.38), 2 × 355 (0.80), 2 × 360 (0.97), 2 × 366 (0.60), 2 × 446 (0.40), 2 × 482 (0.62), 2 × 530 (0.56), 2 × 535 (0.47), 2 × 545 (0.53), 2 × 618 (0.13), 2 × 620 (0.08), 2 × 636 (0.33), 2 × 651 (0.35), 2 × 701 (−0.02), 2 × 724 (0.17), 2 × 937 (0.22), 2 × 941 (0.24), 2 × 1205 (0.32), 2 × 1212 (0.32), 2 × 1233 (0.26), 2 × 1292 (0.25). At q = (1/2, 1/4, 1/2), which stands for 25.0% of the zone: 2 × 50 (0.45), 2 × 57 (0.20), 2 × 58 (0.41), 2 × 73 (−0.01), 2 × 81 (0.57), 2 × 100 (1.28), 2 × 121 (0.66), 2 × 127 (0.39), 2 × 149 (0.42), 2 × 170 (−0.08), 2 × 178 (0.29), 2 × 194 (0.20), 2 × 208 (0.23), 2 × 227 (0.37), 2 × 246 (0.31), 2 × 262 (0.41), 2 × 278 (0.54), 2 × 284 (0.65), 2 × 291 (−0.11), 2 × 304 (0.52), 2 × 329 (0.86), 2 × 330 (1.13), 2 × 348 (0.57), 2 × 352 (0.55), 2 × 401 (0.61), 2 × 415 (0.62), 2 × 491 (0.61), 2 × 527 (0.43), 2 × 539 (0.53), 2 × 541 (0.49), 2 × 619 (0.09), 2 × 623 (0.14), 2 × 638 (0.31), 2 × 646 (0.36), 2 × 711 (0.10), 2 × 715 (0.09), 4 × 939 (0.23), 2 × 1206 (0.39), 2 × 1214 (0.24), 2 × 1240 (0.30), 2 × 1271 (0.15). At q = (0, 1/2, 1/2), which stands for 12.5% of the zone: 2 × 52 (0.27), 2 × 53 (−1.11), 2 × 57 (−0.46), 2 × 82 (0.61), 2 × 90 (0.49), 2 × 93 (0.58), 2 × 124 (0.31), 2 × 125 (−0.45), 2 × 144 (0.32), 2 × 173 (0.38), 2 × 197 (−0.81), 2 × 208 (0.58), 2 × 223 (0.69), 2 × 232 (0.81), 2 × 250 (0.22), 2 × 250 (0.64), 2 × 264 (0.65), 2 × 273 (0.73), 2 × 293 (0.38), 2 × 302 (−0.10), 2 × 321 (1.02), 2 × 333 (0.78), 2 × 348 (0.28), 2 × 359 (0.91), 2 × 365 (0.47), 2 × 445 (0.42), 2 × 481 (0.64), 2 × 521 (0.67), 2 × 547 (0.46), 2 × 550 (0.43), 2 × 616 (0.15), 2 × 618 (0.07), 2 × 638 (0.36), 2 × 652 (0.32), 2 × 701 (−0.01), 2 × 722 (0.18), 2 × 937 (0.22), 2 × 941 (0.24), 2 × 1204 (0.26), 2 × 1220 (0.29), 2 × 1231 (0.24), 2 × 1298 (0.32). At q = (1/2, 1/2, 1/2), which stands for 12.5% of the zone: 4 × 56 (−0.09), 4 × 68 (0.02), 4 × 92 (1.02), 4 × 129 (−0.33), 4 × 159 (0.98), 4 × 199 (0.02), 4 × 221 (0.30), 4 × 249 (0.39), 4 × 276 (0.68), 4 × 301 (0.02), 4 × 320 (1.26), 4 × 352 (0.39), 4 × 408 (0.58), 4 × 505 (0.60), 4 × 549 (0.45), 4 × 618 (0.12), 4 × 644 (0.33), 4 × 712 (0.10), 4 × 939 (0.23), 4 × 1211 (0.28), 4 × 1260 (0.25). Here q is in the reciprocal axes of the conventional cell.", "In DFT the crystal is stable at the wavevectors that were calculated, at the volume that it has at rest. But in the learned potential PET-OMat, which relaxes the structure in place of DFT, the crystal has an imaginary mode of 41i cm⁻¹ at rest or under a slight strain. None of the distortions that DFT tried, frozen in with nothing relaxed, lowers its energy noticeably. If it has a very soft mode after all, DFT's wavevectors miss what that adds. Left out are defects, melting and other changes of phase, and any anharmonicity beyond the modes' shift with strain. The spins keep their order at 0 K, so what its loss does to the volume, which makes Invar and other magnets shrink, is left out too."], "on_the_method": {"caveats": ["In DFT the crystal is stable at the wavevectors that were calculated, at the volume that it has at rest. But in the learned potential PET-OMat, which relaxes the structure in place of DFT, the crystal has an imaginary mode of 41i cm⁻¹ at rest or under a slight strain."]}}, "run_times": {"this_calculation": ["The learned potential PET-OMat, relaxation, and quasi-harmonic phonons in supercells (28-atom unit cell): 3.6 min on 4 vCPUs (AMD EPYC).", "The learned potential PET-OMat, search for soft phonons and shears in small supercells, with nothing relaxed (28-atom unit cell, 8 irreducible q-points): 68 s on 4 vCPUs (AMD EPYC).", "The learned potential PET-MAD, search for soft phonons and shears in small supercells, with nothing relaxed (28-atom unit cell, 8 irreducible q-points): 87 s on 4 vCPUs (AMD EPYC).", "r²SCAN+U single point, 178 runs (spin-polarised): from 12 s (28 atoms, 72 k-points) to 10 min (112 atoms, 12 k-points) on 16 vCPUs, summing to 4.8 h.", "Together these used 77 vCPU-hours."]}}